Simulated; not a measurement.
{"formula": "FeScO3", "space_group": "Pnma", "property": "refractive index and optical absorption", "method": {"name": "r²SCAN+U by independent particles, moved to HSE06's gap, without excitons, local fields, phonons or spin–orbit coupling", "program": "dft", "known_error": "We have no test on magnets, and in our tests on 54 other crystals with direct gaps over 1.2 eV, it missed the refractive index measured below the gap by 3% on average."}, "notes": ["In a magnet one shift for all transitions is crude, and those within an ion's own shell, which colour many such crystals, are missing.", "The onsets share the error of HSE06's gap. In our tests on 44 magnetic insulators of 3d metals, HSE06 missed the measured gap, mostly an edge of absorption, by 0.7 eV on average, and was usually too wide.", "Coordinates of k are in the reciprocal axes of the conventional cell.", "The remaining notes are on the crystal's structure and ground state.", "Another structure of this formula, one from the Materials Project in space group P6_3cm, lies 26 meV per atom below the crystal.", "In our tests on oxides, the gap in r²SCAN with a U missed measured ones by 0.5 eV on average, and was about as often too wide as too narrow.", "r²SCAN+U can choose the wrong magnetic order, or give one to a crystal that really has none."], "values": {"refractive_index_at_long_wavelengths": 2.24, "electronic_permittivity": 5.04, "refractive_index_at_589_nm": 2.34, "refractive_index_at_589_nm_by_polarisation": {"along a": 2.39, "along b": 2.28, "along c": 2.34}, "birefringence_at_long_wavelengths": 0.093, "birefringence_at_589_nm": 0.11, "abbe_number": 18, "onset_of_direct_absorption_at_1_per_μm_eV": 3.61, "onset_above_band_gap_eV": 0.03, "onset_of_direct_absorption_at_10_per_μm_eV": 3.89, "direct_absorption_at_589_nm_per_μm": 0, "efficiency_of_an_ideal_solar_cell_0.5_μm_thick_by_direct_absorption_percent": 0.8}, "structure": {"cell": {"a": 5.382, "b": 7.591, "c": 5.047}, "sites": [["Fe", "4a", 0, 0, 0], ["Sc", "4c", 0.0694, 0.25, 0.4735], ["O", "4c", 0.4345, 0.25, 0.6452], ["O", "8d", 0.1911, 0.5746, 0.687]], "relaxed_in": "r²SCAN+U (U = 2.5 eV on Fe)", "starting_structure": "a calculated one from the Materials Project"}, "ground_state": {"method": "r²SCAN+U", "program": "dft", "energy_above_hull_meV_per_atom": 49, "magnetic_order": "antiferromagnetic"}, "notes_on_the_results": {"notes": ["Every transition is moved up by 0.98 eV, which makes the least direct gap 3.58 eV, as in HSE06. That is also its band gap.", "The transition across r²SCAN+U's least direct gap, at the zone-boundary point k = (0, 0.5, 0.5), is weak: its Kane energy 2|p|²/m is 0.50 eV, as a mean over polarisations (1.5 along a, 0.00 along b and 0.00 along c). That is summed over the 2 transitions within about 0.03 eV of the lowest. The first transition at that point whose mean Kane energy is 1 eV or more lies 1.48 eV higher.", "Some polarisation reaches 1 per μm at 3.58 eV, and at 3.81 eV all of them do, a spread of 0.23 eV. By axis, it is first reached at 3.58 eV along a, 3.81 eV along b and 3.81 eV along c.", "Up to 11 eV, the mean ε₂, smoothed by 0.1 eV, has peaks of 3.8 at 4.1 eV, 6.1 at 5.1 eV and 6.3 at 7.6 eV."]}, "run_times": {"this_property": ["HSE06 single point with band energies (20 atoms, 32 k-points, bands at 2 k-points, spin-polarised): 40 s on 16 vCPUs (AMD EPYC).", "r²SCAN+U single point with independent-particle optics (20 atoms, 200 k-points, 100-point k-mesh for the optics, 180 bands, k·p interpolation between the k-points, spin-polarised): 56 s on 16 vCPUs (AMD EPYC).", "r²SCAN+U single point with independent-particle optics (20 atoms, 200 k-points, 1 k-point for the optics, 69 empty bands, spin-polarised): 41 s on 16 vCPUs (AMD EPYC).", "Together these used 37 vCPU-minutes."]}}